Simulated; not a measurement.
{"formula": "CuCr2Te4", "space_group": "Fd-3m", "property": "shifts of the vibrations at Γ with pressure", "method": {"name": "harmonic modes at Γ, from force constants by displacements in r²SCAN+rVV10, in cells with 2% less and more volume, with the shape and atoms relaxed, in the same magnetic order", "program": "The DFT code, with our own scripts for the modes and their slopes", "known_error": "In our only test on a metal, Sb, the slope was nearly twice the measured one, while in 14 insulators without moments, half of 62 measured slopes, all under 10 cm⁻¹ per GPa, were met within 0.4."}, "notes": ["A Grüneisen parameter is −d ln ν/d ln V, and a slope is that times the frequency over the bulk modulus, both at zero pressure and 0 K.", "In our tests, two codes' Grüneisen parameters differed by up to 0.15 for lines above 170 cm⁻¹, and mostly by up to 0.4 for those from 90 to 150, and none under 90 was compared. For a line near 90 cm⁻¹ that pressure softens fast, they were −5.9 and −4.4.", "In our tests on 20 non-magnetic metals in r²SCAN, 1.5 times the k-points along each axis changed the highest line's Grüneisen parameter by 3% or less in 18, and by 10 and 14% in the other two.", "The k-points can move a metal's low modes far: in our tests a denser mesh raised one by half in one metal, and made a large imaginary one real in another.", "The values leave out spin–orbit coupling.", "The remaining notes are on the crystal's structure and ground state.", "r²SCAN+rVV10 can give a metal moments that are too large, or that the real one lacks, and can choose the wrong order."], "caution": "Some of these results are doubtful; see the notes after them.", "structure": {"origin_choice": 2, "cell": {"a": 11.141}, "sites": [["Cu", "8a", 0.125, 0.125, 0.125], ["Cr", "16d", 0.5, 0.5, 0.5], ["Te", "32e", 0.2562, 0.2562, 0.2562]], "relaxed_in": "r²SCAN+rVV10", "starting_structure": "a calculated one from the Materials Project"}, "values": {"highest_mode_slope_cm-1_per_GPa": 5.9, "highest_mode_gruneisen_parameter": 1.56, "least_gruneisen_parameter_of_modes_from_50_cm-1": -0.2, "modes": [{"frequency_cm-1": 76, "symmetry": "T2u", "allowed_in": "neither Raman nor infrared", "gruneisen_parameter": 0.2, "slope_cm-1_per_GPa": 0.3, "kinetic_energy_and_motion": "Te 84%, Cr 16%"}, {"frequency_cm-1": 77, "symmetry": "T1u", "allowed_in": "infrared", "gruneisen_parameter": -0.2, "slope_cm-1_per_GPa": -0.3, "kinetic_energy_and_motion": "Te 67%, Cu 20%"}, {"frequency_cm-1": 92, "symmetry": "T2g", "allowed_in": "Raman", "gruneisen_parameter": 1.3, "slope_cm-1_per_GPa": 1.9, "kinetic_energy_and_motion": "Te 60%, Cu 40%"}, {"frequency_cm-1": 105, "symmetry": "T1g", "allowed_in": "neither Raman nor infrared", "gruneisen_parameter": 1.2, "slope_cm-1_per_GPa": 2.0, "kinetic_energy_and_motion": "Te 100%"}, {"frequency_cm-1": 106, "symmetry": "Eg", "allowed_in": "Raman", "gruneisen_parameter": 1.3, "slope_cm-1_per_GPa": 2.1, "kinetic_energy_and_motion": "Te 100%"}, {"frequency_cm-1": 110, "symmetry": "Eu", "allowed_in": "neither Raman nor infrared", "gruneisen_parameter": 0.5, "slope_cm-1_per_GPa": 0.8, "kinetic_energy_and_motion": "Te 87%"}, {"frequency_cm-1": 130, "symmetry": "T2g", "allowed_in": "Raman", "gruneisen_parameter": 1.2, "slope_cm-1_per_GPa": 2.4, "kinetic_energy_and_motion": "Te 95%"}, {"frequency_cm-1": 150, "symmetry": "A2u", "allowed_in": "neither Raman nor infrared", "gruneisen_parameter": 1.3, "slope_cm-1_per_GPa": 3.0, "kinetic_energy_and_motion": "Te 87%"}, {"frequency_cm-1": 168, "symmetry": "A1g", "allowed_in": "Raman", "gruneisen_parameter": 1.9, "slope_cm-1_per_GPa": 4.8, "kinetic_energy_and_motion": "Te 100%"}, {"frequency_cm-1": 177, "symmetry": "T1u", "allowed_in": "infrared", "gruneisen_parameter": 2.65, "slope_cm-1_per_GPa": 7.2, "kinetic_energy_and_motion": "Cu 69%, Te 21%; stretches Cu–Te"}, {"frequency_cm-1": 186, "symmetry": "T2g", "allowed_in": "Raman", "gruneisen_parameter": 2.74, "slope_cm-1_per_GPa": 7.8, "kinetic_energy_and_motion": "Cu 56%, Te 44%; stretches Cu–Te"}, {"frequency_cm-1": 215, "symmetry": "Eu", "allowed_in": "neither Raman nor infrared", "gruneisen_parameter": 1.76, "slope_cm-1_per_GPa": 5.8, "kinetic_energy_and_motion": "Cr 87%"}, {"frequency_cm-1": 217, "symmetry": "T2u", "allowed_in": "neither Raman nor infrared", "gruneisen_parameter": 1.55, "slope_cm-1_per_GPa": 5.2, "kinetic_energy_and_motion": "Cr 84%, Te 16%"}, {"frequency_cm-1": 227, "symmetry": "T1u", "allowed_in": "infrared", "gruneisen_parameter": 1.39, "slope_cm-1_per_GPa": 4.8, "kinetic_energy_and_motion": "Cr 82%, Te 17%"}, {"frequency_cm-1": 242, "symmetry": "T1u", "allowed_in": "infrared", "gruneisen_parameter": 1.45, "slope_cm-1_per_GPa": 5.4, "kinetic_energy_and_motion": "Cr 81%, Te 19%"}, {"frequency_cm-1": 247, "symmetry": "A2u", "allowed_in": "neither Raman nor infrared", "gruneisen_parameter": 1.56, "slope_cm-1_per_GPa": 5.9, "kinetic_energy_and_motion": "Cr 87%"}], "bulk_modulus_GPa": 65}, "ground_state": {"method": "r²SCAN+rVV10", "program": "dft", "energy_above_hull_meV_per_atom": 0, "magnetic_order": "ferromagnetic"}, "notes_on_the_results": {"notes": ["If it's really a metal, free electrons largely hide the infrared lines.", "A separate calculation of its harmonic spectrum, by frozen waves, found no imaginary mode at its own wavevectors."]}, "run_times": {"this_property": ["r²SCAN+rVV10 relaxation in a fixed cell, 3 runs (14 atoms, 7×7×7 k-mesh, spin-polarised): from 15 s (1 step) to 25 s (3 steps) on 16 vCPUs (AMD EPYC), summing to 60 s.", "r²SCAN+rVV10 finite-difference Γ-point phonons with their ground state, 3 runs (14 atoms, 7×7×7 k-mesh, spin-polarised): 7.7 to 8.2 min each on 16 vCPUs (AMD EPYC), summing to 24 min.", "Together these used 6.7 vCPU-hours."]}}